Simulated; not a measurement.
{"material": "amorphous Ta₀.₈Si₀.₂O₂.₄ on GaN", "family": "amorphous insulators on GaN and silicon carbide", "design": {"channel": "GaN", "host": "Ta", "guest": "Si", "share": 0.2, "nitrogen": 0}, "what": "one periodic stack of amorphous Ta₀.₈Si₀.₂O₂.₄ and GaN(0001), with two interfaces", "formula": "Ga120Ta24H18N120O81Si6", "method": "Quenched from the melt with the learned potential PET-MAD, and partly relaxed in r²SCAN with the channel's inner planes held. The barriers use this stack's line-up, HSE06 edges for the channel, and dielectric-dependent PBE0 edges for the vibrating glass. The channel is two mirrored halves, whose backs are capped with hydrogen and face each other across a gap.", "check_against_measurements": {"summary": "Barriers for holes were compared with 18 photoemission values from three groups, mostly of simple oxides on GaN. A change of insulator within one group's values was 0.63 eV off, against 1.03 eV for predicting no change, but among the metal oxides alone it was hardly better than predicting no change. Barriers for electrons failed the same check (1.6 eV off, no better than no change), and oxynitrides, the interface's own dipole and the other properties are unchecked.", "properties": {"barrier for holes": {"bar": "missed, with an error in a change of 0.63 eV, where 0.5 was allowed and predicting no change gives 1.03", "least_change_taken_as_resolved": "0.65 eV"}}, "failed": {"barrier for electrons": "an error in a change of 1.63 eV, against a bar of 0.50 and 1.60 for predicting no change"}}, "known_limit": "Against 12 measured cases on GaN and SiC, ten of this method's conduction edges were within about 0.8 eV, as often high as low. MgO's was about 3 eV too low, and that of an oxide of Al and Ti 1.5 eV too high. So a change in the barrier for electrons between insulators was no better than predicting none.", "caveats": ["By our own rule, a cell is partly crystallised if its cations' strongest Bragg peak is over half a perfect crystal's. Glassy ones have 0.15 to 0.4 of it, and some lie between.", "The hybrid's gaps of these glasses can miss those of real films by about 2 eV either way. Silica's is 9.9 eV against a measured 8.9 (Afanas'ev and Stesmans, 2000), and MgO's barriers on GaN are 2.3 eV for holes and 0.1 for electrons, against a measured 1.2 and 2.8 (Supardan and colleagues, 2019)."], "against_photoemission": "This very pair wasn't compared. In the check's Ta₂O₅ on GaN, the insulator's conduction edge over the channel's valence edge is 0.78 eV above one group's measured value, and the barrier for holes is 0.44 eV above one group's measured value. This design may miss by another amount.", "quench_ps": 13.8, "partly_crystallised": false, "strongest_bragg_peak_of_the_cations": 0.32, "barriers_ev": {"electrons": 1.547, "holes": 1.352}, "r2scan_gap_at_one_k_point_ev": 2.33, "largest_force_left_ev_angstrom": 0.039, "structure_from_learned_potential": {"lattice_angstrom": [[9.567, 5.524, 0.0], [-9.567, 5.524, 0.0], [0.0, 0.0, 45.817]], "sites_fractional": [["Ga", 0.0067, 0.5028, 0.6108], ["Ga", 0.169, 0.8376, 0.612], ["Ga", 0.0028, 0.9995, 0.6127], ["Ga", 0.1657, 0.3313, 0.6095], ["Ga", 0.3302, 0.6626, 0.6149], ["Ga", 0.337, 0.1738, 0.6109], ["Ga", 0.5021, 0.5035, 0.6111], ["Ga", 0.669, 0.8353, 0.6058], ["Ga", 0.4965, 0.9994, 0.6156], ["Ga", 0.6768, 0.3354, 0.6139], ["Ga", 0.8361, 0.6643, 0.6113], ["Ga", 0.835, 0.1686, 0.6145], ["N", 0.172, 0.6716, 0.5982], ["N", 0.3369, 0.0059, 0.5984], ["N", 0.1665, 0.1651, 0.5974], ["N", 0.3353, 0.5009, 0.5981], ["N", 0.4982, 0.8315, 0.6005], ["N", 0.5113, 0.3407, 0.5988], ["N", 0.6719, 0.6695, 0.5975], ["N", 0.8362, 0.0021, 0.5985], ["N", 0.6647, 0.1623, 0.6002], ["N", 0.8384, 0.501, 0.5973], ["N", 0.9995, 0.8317, 0.5982], ["N", 0.9969, 0.332, 0.5974], ["Ga", 0.1673, 0.6674, 0.5558], ["Ga", 0.3342, 0.0009, 0.556], ["Ga", 0.1667, 0.1661, 0.5552], ["Ga", 0.3336, 0.5007, 0.5556], ["Ga", 0.4975, 0.8332, 0.556], ["Ga", 0.5025, 0.3344, 0.5559], ["Ga", 0.6677, 0.6659, 0.5546], ["Ga", 0.8356, 0.0024, 0.5554], ["Ga", 0.6662, 0.1658, 0.557], ["Ga", 0.8337, 0.4995, 0.5554], ["Ga", 0.0001, 0.833, 0.5558], ["Ga", 0.9986, 0.3329, 0.5554], ["N", 0.0, 0.5, 0.5417], ["N", 0.1667, 0.8333, 0.5417], ["N", 0.0, 0.0, 0.5417], ["N", 0.1667, 0.3333, 0.5417], ["N", 0.3333, 0.6667, 0.5417], ["N", 0.3333, 0.1667, 0.5417], ["N", 0.5, 0.5, 0.5417], ["N", 0.6667, 0.8333, 0.5417], ["N", 0.5, 0.0, 0.5417], ["N", 0.6667, 0.3333, 0.5417], ["N", 0.8333, 0.6667, 0.5417], ["N", 0.8333, 0.1667, 0.5417], ["Ga", 0.0, 0.5, 0.499], ["Ga", 0.1667, 0.8333, 0.499], ["Ga", 0.0, 0.0, 0.499], ["Ga", 0.1667, 0.3333, 0.499], ["Ga", 0.3333, 0.6667, 0.499], ["Ga", 0.3333, 0.1667, 0.499], ["Ga", 0.5, 0.5, 0.499], ["Ga", 0.6667, 0.8333, 0.499], ["Ga", 0.5, 0.0, 0.499], ["Ga", 0.6667, 0.3333, 0.499], ["Ga", 0.8333, 0.6667, 0.499], ["Ga", 0.8333, 0.1667, 0.499], ["N", 0.1667, 0.6667, 0.485], ["N", 0.3333, 1.0, 0.485], ["N", 0.1667, 0.1667, 0.485], ["N", 0.3333, 0.5, 0.485], ["N", 0.5, 0.8333, 0.485], ["N", 0.5, 0.3333, 0.485], ["N", 0.6667, 0.6667, 0.485], ["N", 0.8333, 1.0, 0.485], ["N", 0.6667, 0.1667, 0.485], ["N", 0.8333, 0.5, 0.485], ["N", 0.0, 0.8333, 0.485], ["N", 1.0, 0.3333, 0.485], ["Ga", 0.1667, 0.6667, 0.4423], ["Ga", 0.3333, 1.0, 0.4423], ["Ga", 0.1667, 0.1667, 0.4423], ["Ga", 0.3333, 0.5, 0.4423], ["Ga", 0.5, 0.8333, 0.4423], ["Ga", 0.5, 0.3333, 0.4423], ["Ga", 0.6667, 0.6667, 0.4423], ["Ga", 0.8333, 1.0, 0.4423], ["Ga", 0.6667, 0.1667, 0.4423], ["Ga", 0.8333, 0.5, 0.4423], ["Ga", 0.0, 0.8333, 0.4423], ["Ga", 1.0, 0.3333, 0.4423], ["N", 0.0, 0.5, 0.4284], ["N", 0.1667, 0.8333, 0.4284], ["N", 0.0, 0.0, 0.4284], ["N", 0.1667, 0.3333, 0.4284], ["N", 0.3333, 0.6667, 0.4284], ["N", 0.3333, 0.1667, 0.4284], ["N", 0.5, 0.5, 0.4284], ["N", 0.6667, 0.8333, 0.4284], ["N", 0.5, 0.0, 0.4284], ["N", 0.6667, 0.3333, 0.4284], ["N", 0.8333, 0.6667, 0.4284], ["N", 0.8333, 0.1667, 0.4284], ["Ga", 0.0, 0.5, 0.3856], ["Ga", 0.1667, 0.8333, 0.3856], ["Ga", 0.0, 0.0, 0.3856], ["Ga", 0.1667, 0.3333, 0.3856], ["Ga", 0.3333, 0.6667, 0.3856], ["Ga", 0.3333, 0.1667, 0.3856], ["Ga", 0.5, 0.5, 0.3856], ["Ga", 0.6667, 0.8333, 0.3856], ["Ga", 0.5, 0.0, 0.3856], ["Ga", 0.6667, 0.3333, 0.3856], ["Ga", 0.8333, 0.6667, 0.3856], ["Ga", 0.8333, 0.1667, 0.3856], ["N", 0.1667, 0.6667, 0.3717], ["N", 0.3333, 1.0, 0.3717], ["N", 0.1667, 0.1667, 0.3717], ["N", 0.3333, 0.5, 0.3717], ["N", 0.5, 0.8333, 0.3717], ["N", 0.5, 0.3333, 0.3717], ["N", 0.6667, 0.6667, 0.3717], ["N", 0.8333, 1.0, 0.3717], ["N", 0.6667, 0.1667, 0.3717], ["N", 0.8333, 0.5, 0.3717], ["N", 0.0, 0.8333, 0.3717], ["N", 1.0, 0.3333, 0.3717], ["H", 0.3333, 1.0, 0.3494], ["H", 0.1667, 0.1667, 0.3494], ["H", 0.3333, 0.5, 0.3494], ["H", 0.5, 0.8333, 0.3494], ["H", 0.6667, 0.6667, 0.3494], ["H", 0.6667, 0.1667, 0.3494], ["H", 0.8333, 0.5, 0.3494], ["H", 0.0, 0.8333, 0.3494], ["H", 1.0, 0.3333, 0.3494], ["Ga", 0.9988, 0.4991, 0.9994], ["Ga", 0.1646, 0.8358, 0.9987], ["Ga", 0.9997, 0.0019, 0.0025], ["Ga", 0.1667, 0.3322, 0.0023], ["Ga", 0.3296, 0.6647, 0.0016], ["Ga", 0.3334, 0.1677, 0.9996], ["Ga", 0.4997, 0.4984, 0.0013], ["Ga", 0.663, 0.828, 0.0011], ["Ga", 0.4997, 0.9976, 0.0006], ["Ga", 0.6636, 0.3303, 0.9988], ["Ga", 0.8389, 0.6716, 0.997], ["Ga", 0.8284, 0.1605, 0.0003], ["N", 0.1637, 0.6673, 0.0135], ["N", 0.3336, 0.0007, 0.0129], ["N", 0.1692, 0.1676, 0.0155], ["N", 0.3327, 0.4998, 0.0152], ["N", 0.4969, 0.8297, 0.015], ["N", 0.5008, 0.3327, 0.0141], ["N", 0.6697, 0.6643, 0.0133], ["N", 0.8277, 0.995, 0.0151], ["N", 0.6657, 0.1668, 0.0141], ["N", 0.8311, 0.4996, 0.0121], ["N", 0.9995, 0.8346, 0.0145], ["N", 0.9966, 0.3305, 0.0133], ["Ga", 0.1661, 0.6671, 0.0563], ["Ga", 0.3331, 0.0, 0.056], ["Ga", 0.1676, 0.1668, 0.0573], ["Ga", 0.3336, 0.5002, 0.0572], ["Ga", 0.4999, 0.833, 0.057], ["Ga", 0.5003, 0.333, 0.0565], ["Ga", 0.6682, 0.6666, 0.0562], ["Ga", 0.8324, 0.9993, 0.0571], ["Ga", 0.6667, 0.1671, 0.0565], ["Ga", 0.8326, 0.5003, 0.0555], ["Ga", 0.9997, 0.8328, 0.0565], ["Ga", 0.9992, 0.333, 0.0564], ["N", 0.0, 0.5, 0.0707], ["N", 0.1667, 0.8333, 0.0707], ["N", 0.0, 0.0, 0.0707], ["N", 0.1667, 0.3333, 0.0707], ["N", 0.3333, 0.6667, 0.0707], ["N", 0.3333, 0.1667, 0.0707], ["N", 0.5, 0.5, 0.0707], ["N", 0.6667, 0.8333, 0.0707], ["N", 0.5, 0.0, 0.0707], ["N", 0.6667, 0.3333, 0.0707], ["N", 0.8333, 0.6667, 0.0707], ["N", 0.8333, 0.1667, 0.0707], ["Ga", 0.0, 0.5, 0.1134], ["Ga", 0.1667, 0.8333, 0.1134], ["Ga", 0.0, 0.0, 0.1134], ["Ga", 0.1667, 0.3333, 0.1134], ["Ga", 0.3333, 0.6667, 0.1134], ["Ga", 0.3333, 0.1667, 0.1134], ["Ga", 0.5, 0.5, 0.1134], ["Ga", 0.6667, 0.8333, 0.1134], ["Ga", 0.5, 0.0, 0.1134], ["Ga", 0.6667, 0.3333, 0.1134], ["Ga", 0.8333, 0.6667, 0.1134], ["Ga", 0.8333, 0.1667, 0.1134], ["N", 0.1667, 0.6667, 0.1273], ["N", 0.3333, 1.0, 0.1273], ["N", 0.1667, 0.1667, 0.1273], ["N", 0.3333, 0.5, 0.1273], ["N", 0.5, 0.8333, 0.1273], ["N", 0.5, 0.3333, 0.1273], ["N", 0.6667, 0.6667, 0.1273], ["N", 0.8333, 1.0, 0.1273], ["N", 0.6667, 0.1667, 0.1273], ["N", 0.8333, 0.5, 0.1273], ["N", 0.0, 0.8333, 0.1273], ["N", 1.0, 0.3333, 0.1273], ["Ga", 0.1667, 0.6667, 0.1701], ["Ga", 0.3333, 1.0, 0.1701], ["Ga", 0.1667, 0.1667, 0.1701], ["Ga", 0.3333, 0.5, 0.1701], ["Ga", 0.5, 0.8333, 0.1701], ["Ga", 0.5, 0.3333, 0.1701], ["Ga", 0.6667, 0.6667, 0.1701], ["Ga", 0.8333, 1.0, 0.1701], ["Ga", 0.6667, 0.1667, 0.1701], ["Ga", 0.8333, 0.5, 0.1701], ["Ga", 0.0, 0.8333, 0.1701], ["Ga", 1.0, 0.3333, 0.1701], ["N", 0.0, 0.5, 0.184], ["N", 0.1667, 0.8333, 0.184], ["N", 0.0, 0.0, 0.184], ["N", 0.1667, 0.3333, 0.184], ["N", 0.3333, 0.6667, 0.184], ["N", 0.3333, 0.1667, 0.184], ["N", 0.5, 0.5, 0.184], ["N", 0.6667, 0.8333, 0.184], ["N", 0.5, 0.0, 0.184], ["N", 0.6667, 0.3333, 0.184], ["N", 0.8333, 0.6667, 0.184], ["N", 0.8333, 0.1667, 0.184], ["Ga", 0.0, 0.5, 0.2267], ["Ga", 0.1667, 0.8333, 0.2267], ["Ga", 0.0, 0.0, 0.2267], ["Ga", 0.1667, 0.3333, 0.2267], ["Ga", 0.3333, 0.6667, 0.2267], ["Ga", 0.3333, 0.1667, 0.2267], ["Ga", 0.5, 0.5, 0.2267], ["Ga", 0.6667, 0.8333, 0.2267], ["Ga", 0.5, 0.0, 0.2267], ["Ga", 0.6667, 0.3333, 0.2267], ["Ga", 0.8333, 0.6667, 0.2267], ["Ga", 0.8333, 0.1667, 0.2267], ["N", 0.1667, 0.6667, 0.2407], ["N", 0.3333, 1.0, 0.2407], ["N", 0.1667, 0.1667, 0.2407], ["N", 0.3333, 0.5, 0.2407], ["N", 0.5, 0.8333, 0.2407], ["N", 0.5, 0.3333, 0.2407], ["N", 0.6667, 0.6667, 0.2407], ["N", 0.8333, 1.0, 0.2407], ["N", 0.6667, 0.1667, 0.2407], ["N", 0.8333, 0.5, 0.2407], ["N", 0.0, 0.8333, 0.2407], ["N", 1.0, 0.3333, 0.2407], ["H", 0.3333, 1.0, 0.263], ["H", 0.1667, 0.1667, 0.263], ["H", 0.3333, 0.5, 0.263], ["H", 0.5, 0.8333, 0.263], ["H", 0.6667, 0.6667, 0.263], ["H", 0.6667, 0.1667, 0.263], ["H", 0.8333, 0.5, 0.263], ["H", 0.0, 0.8333, 0.263], ["H", 1.0, 0.3333, 0.263], ["O", 0.5904, 0.4779, 0.7634], ["O", 0.3329, 0.8042, 0.7813], ["Ta", 0.8805, 0.6963, 0.8361], ["Ta", 0.3854, 0.2809, 0.6874], ["O", 0.1505, 0.5294, 0.7975], ["Ta", 0.6868, 0.1926, 0.8148], ["O", 0.1464, 0.5645, 0.892], ["O", 0.9932, 0.5721, 0.7554], ["O", 0.9576, 0.0118, 0.8704], ["O", 0.3419, 0.2065, 0.9601], ["O", 0.9968, 0.8575, 0.701], ["Ta", 0.6066, 0.0654, 0.7343], ["O", 0.2115, 0.072, 0.8769], ["O", 0.9937, 0.333, 0.6937], ["O", 0.7453, 0.1408, 0.7068], ["O", 0.6307, 0.8014, 0.9606], ["O", 0.2927, 0.6294, 0.6541], ["O", 0.5907, 0.2308, 0.7389], ["O", 0.6402, 0.3039, 0.9584], ["Ta", 0.3016, 0.3269, 0.8253], ["O", 0.8236, 0.6693, 0.7394], ["O", 0.6463, 0.1099, 0.9102], ["O", 0.1518, 0.851, 0.9596], ["O", 0.2759, 0.705, 0.8403], ["O", 0.1032, 0.2149, 0.8285], ["Si", 0.9336, 0.9362, 0.6818], ["O", 0.8114, 0.1255, 0.9604], ["Ta", 0.2406, 0.9018, 0.7854], ["Ta", 0.9938, 0.5484, 0.7948], ["Ta", 0.4622, 0.647, 0.9385], ["O", 0.3789, 0.4904, 0.9128], ["O", 0.0365, 0.8162, 0.865], ["O", 0.8684, 0.0316, 0.7897], ["Ta", 0.351, 0.6603, 0.8063], ["O", 0.8096, 0.6123, 0.6519], ["O", 0.4714, 0.2234, 0.8999], ["O", 0.4476, 0.9524, 0.715], ["Ta", 0.9894, 0.4809, 0.9195], ["Ta", 0.3015, 0.32, 0.9371], ["O", 0.296, 0.0024, 0.8237], ["O", 0.815, 0.9927, 0.9161], ["O", 0.7334, 0.6127, 0.8578], ["Ta", 0.3753, 0.0814, 0.8604], ["O", 0.8035, 0.4163, 0.9053], ["Ta", 0.0097, 0.7158, 0.7236], ["Si", 0.861, 0.4981, 0.6648], ["O", 0.3538, 0.0768, 0.7664], ["O", 0.8879, 0.8663, 0.8247], ["Ta", 0.1541, 0.7098, 0.8687], ["O", 0.3352, 0.2921, 0.7889], ["Ta", 0.6529, 0.6155, 0.6794], ["O", 0.8546, 0.359, 0.8075], ["O", 0.0122, 0.9921, 0.6515], ["O", 0.0101, 0.5197, 0.6517], ["Ta", 0.3821, 0.508, 0.7325], ["Ta", 0.1717, 0.4694, 0.6767], ["Ta", 0.6861, 0.8944, 0.7806], ["O", 0.3176, 0.0879, 0.696], ["Ta", 0.9236, 0.0544, 0.8317], ["O", 0.3029, 0.3962, 0.6894], ["Si", 0.7373, 0.6163, 0.7689], ["O", 0.0357, 0.6844, 0.9139], ["O", 0.0786, 0.7489, 0.8049], ["O", 0.5194, 0.8034, 0.9129], ["O", 0.3063, 0.898, 0.8778], ["O", 0.4582, 0.9703, 0.655], ["O", 0.569, 0.143, 0.8482], ["O", 0.7686, 0.8122, 0.6764], ["O", 0.8737, 0.7, 0.9574], ["O", 0.8162, 0.5908, 0.7973], ["O", 0.5346, 0.5802, 0.6494], ["Si", 0.017, 0.7845, 0.9384], ["O", 0.9326, 0.0662, 0.6984], ["O", 0.0163, 0.9045, 0.9171], ["O", 0.1768, 0.3373, 0.9616], ["O", 0.6414, 0.9085, 0.7425], ["O", 0.8303, 0.1358, 0.6531], ["O", 0.7878, 0.1056, 0.8364], ["O", 0.5471, 0.6256, 0.7121], ["O", 0.5824, 0.2713, 0.7981], ["O", 0.481, 0.5011, 0.9611], ["O", 0.1401, 0.34, 0.6481], ["O", 0.6419, 0.0718, 0.7811], ["O", 0.2468, 0.5429, 0.7174], ["O", 0.3271, 0.6485, 0.9607], ["Ta", 0.6333, 0.2655, 0.919], ["Ta", 0.969, 0.1349, 0.9341], ["O", 0.0047, 0.0472, 0.9645], ["O", 0.8894, 0.5487, 0.6981], ["O", 0.3703, 0.519, 0.8281], ["O", 0.3901, 0.5825, 0.7693], ["O", 0.1161, 0.8523, 0.7532], ["Ta", 0.4814, 0.2734, 0.7647], ["Si", 0.8801, 0.172, 0.6863], ["Si", 0.0551, 0.9533, 0.8836], ["O", 0.5427, 0.8121, 0.8092], ["O", 0.9753, 0.3049, 0.9188], ["O", 0.737, 0.3511, 0.6522], ["O", 0.4017, 0.2721, 0.8471], ["O", 0.3743, 0.3233, 0.7329], ["Ta", 0.3087, 0.921, 0.6816], ["O", 0.9846, 0.5877, 0.8455], ["O", 0.7048, 0.7376, 0.7787], ["O", 0.5764, 0.4141, 0.6883], ["Ta", 0.6433, 0.9673, 0.9351], ["O", 0.1484, 0.2003, 0.9141], ["O", 0.1793, 0.7557, 0.703], ["O", 0.3563, 0.2413, 0.6483], ["O", 0.9994, 0.5009, 0.9592], ["O", 0.1815, 0.8661, 0.651], ["O", 0.5237, 0.9829, 0.9617]]}, "structure_after_r2scan": {"lattice_angstrom": [[9.567, 5.524, 0.0], [-9.567, 5.524, 0.0], [0.0, 0.0, 45.817]], "sites_fractional": [["Ga", 0.0043, 0.502, 0.6112], ["Ga", 0.1677, 0.837, 0.612], ["Ga", 0.0016, 0.9988, 0.6128], ["Ga", 0.1644, 0.3306, 0.61], ["Ga", 0.3283, 0.6611, 0.6151], ["Ga", 0.3363, 0.1732, 0.6112], ["Ga", 0.5006, 0.5024, 0.6112], ["Ga", 0.6683, 0.8345, 0.607], ["Ga", 0.495, 0.9981, 0.6159], ["Ga", 0.6748, 0.334, 0.6138], ["Ga", 0.8343, 0.663, 0.6116], ["Ga", 0.8338, 0.1673, 0.6145], ["N", 0.1704, 0.6706, 0.5983], ["N", 0.336, 0.0054, 0.5984], ["N", 0.1659, 0.1648, 0.5976], ["N", 0.3338, 0.5001, 0.5982], ["N", 0.4972, 0.8303, 0.6007], ["N", 0.51, 0.34, 0.5987], ["N", 0.6707, 0.6689, 0.5977], ["N", 0.8351, 0.0013, 0.5985], ["N", 0.6634, 0.1613, 0.6001], ["N", 0.8367, 0.5002, 0.5973], ["N", 0.9979, 0.8307, 0.5983], ["N", 0.9958, 0.3317, 0.5976], ["Ga", 0.1671, 0.6672, 0.556], ["Ga", 0.3341, 0.0009, 0.5561], ["Ga", 0.1666, 0.1662, 0.5554], ["Ga", 0.3332, 0.5005, 0.5557], ["Ga", 0.4976, 0.8331, 0.5563], ["Ga", 0.5023, 0.3343, 0.556], ["Ga", 0.6677, 0.6662, 0.5549], ["Ga", 0.8352, 0.002, 0.5556], ["Ga", 0.6659, 0.1657, 0.5571], ["Ga", 0.8336, 0.4996, 0.5555], ["Ga", 0.9998, 0.8329, 0.5559], ["Ga", 0.9985, 0.3329, 0.5556], ["N", 0.0, 0.5, 0.5417], ["N", 0.1667, 0.8333, 0.5417], ["N", 0.0, 0.0, 0.5417], ["N", 0.1667, 0.3333, 0.5417], ["N", 0.3333, 0.6667, 0.5417], ["N", 0.3333, 0.1667, 0.5417], ["N", 0.5, 0.5, 0.5417], ["N", 0.6667, 0.8333, 0.5417], ["N", 0.5, 0.0, 0.5417], ["N", 0.6667, 0.3333, 0.5417], ["N", 0.8333, 0.6667, 0.5417], ["N", 0.8333, 0.1667, 0.5417], ["Ga", 0.0, 0.5, 0.499], ["Ga", 0.1667, 0.8333, 0.499], ["Ga", 0.0, 0.0, 0.499], ["Ga", 0.1667, 0.3333, 0.499], ["Ga", 0.3333, 0.6667, 0.499], ["Ga", 0.3333, 0.1667, 0.499], ["Ga", 0.5, 0.5, 0.499], ["Ga", 0.6667, 0.8333, 0.499], ["Ga", 0.5, 0.0, 0.499], ["Ga", 0.6667, 0.3333, 0.499], ["Ga", 0.8333, 0.6667, 0.499], ["Ga", 0.8333, 0.1667, 0.499], ["N", 0.1667, 0.6667, 0.485], ["N", 0.3333, 1.0, 0.485], ["N", 0.1667, 0.1667, 0.485], ["N", 0.3333, 0.5, 0.485], ["N", 0.5, 0.8333, 0.485], ["N", 0.5, 0.3333, 0.485], ["N", 0.6667, 0.6667, 0.485], ["N", 0.8333, 1.0, 0.485], ["N", 0.6667, 0.1667, 0.485], ["N", 0.8333, 0.5, 0.485], ["N", 0.0, 0.8333, 0.485], ["N", 1.0, 0.3333, 0.485], ["Ga", 0.1667, 0.6667, 0.4423], ["Ga", 0.3333, 1.0, 0.4423], ["Ga", 0.1667, 0.1667, 0.4423], ["Ga", 0.3333, 0.5, 0.4423], ["Ga", 0.5, 0.8333, 0.4423], ["Ga", 0.5, 0.3333, 0.4423], ["Ga", 0.6667, 0.6667, 0.4423], ["Ga", 0.8333, 1.0, 0.4423], ["Ga", 0.6667, 0.1667, 0.4423], ["Ga", 0.8333, 0.5, 0.4423], ["Ga", 0.0, 0.8333, 0.4423], ["Ga", 1.0, 0.3333, 0.4423], ["N", 0.0, 0.5, 0.4284], ["N", 0.1667, 0.8333, 0.4284], ["N", 0.0, 0.0, 0.4284], ["N", 0.1667, 0.3333, 0.4284], ["N", 0.3333, 0.6667, 0.4284], ["N", 0.3333, 0.1667, 0.4284], ["N", 0.5, 0.5, 0.4284], ["N", 0.6667, 0.8333, 0.4284], ["N", 0.5, 0.0, 0.4284], ["N", 0.6667, 0.3333, 0.4284], ["N", 0.8333, 0.6667, 0.4284], ["N", 0.8333, 0.1667, 0.4284], ["Ga", 0.0, 0.5, 0.3856], ["Ga", 0.1667, 0.8333, 0.3856], ["Ga", 0.0, 0.0, 0.3856], ["Ga", 0.1667, 0.3333, 0.3856], ["Ga", 0.3333, 0.6667, 0.3856], ["Ga", 0.3333, 0.1667, 0.3856], ["Ga", 0.5, 0.5, 0.3856], ["Ga", 0.6667, 0.8333, 0.3856], ["Ga", 0.5, 0.0, 0.3856], ["Ga", 0.6667, 0.3333, 0.3856], ["Ga", 0.8333, 0.6667, 0.3856], ["Ga", 0.8333, 0.1667, 0.3856], ["N", 0.1667, 0.6667, 0.3717], ["N", 0.3333, 1.0, 0.3717], ["N", 0.1667, 0.1667, 0.3717], ["N", 0.3333, 0.5, 0.3717], ["N", 0.5, 0.8333, 0.3717], ["N", 0.5, 0.3333, 0.3717], ["N", 0.6667, 0.6667, 0.3717], ["N", 0.8333, 1.0, 0.3717], ["N", 0.6667, 0.1667, 0.3717], ["N", 0.8333, 0.5, 0.3717], ["N", 0.0, 0.8333, 0.3717], ["N", 1.0, 0.3333, 0.3717], ["H", 0.3333, 1.0, 0.3494], ["H", 0.1667, 0.1667, 0.3494], ["H", 0.3333, 0.5, 0.3494], ["H", 0.5, 0.8333, 0.3494], ["H", 0.6667, 0.6667, 0.3494], ["H", 0.6667, 0.1667, 0.3494], ["H", 0.8333, 0.5, 0.3494], ["H", 0.0, 0.8333, 0.3494], ["H", 1.0, 0.3333, 0.3494], ["Ga", 0.9988, 0.4997, 0.9992], ["Ga", 0.1646, 0.8365, 0.9985], ["Ga", 0.9995, 0.0024, 0.0025], ["Ga", 0.1667, 0.3329, 0.0022], ["Ga", 0.3298, 0.6654, 0.0013], ["Ga", 0.3333, 0.1687, 0.9996], ["Ga", 0.4997, 0.4993, 0.0011], ["Ga", 0.663, 0.8286, 0.0009], ["Ga", 0.4996, 0.9984, 0.0007], ["Ga", 0.6637, 0.3311, 0.999], ["Ga", 0.8391, 0.6719, 0.997], ["Ga", 0.8281, 0.1613, 0.0005], ["N", 0.164, 0.668, 0.0132], ["N", 0.3332, 0.0013, 0.0129], ["N", 0.169, 0.1682, 0.0154], ["N", 0.3328, 0.5006, 0.015], ["N", 0.4971, 0.8303, 0.0148], ["N", 0.5007, 0.3337, 0.0141], ["N", 0.6699, 0.6651, 0.0132], ["N", 0.8275, 0.9957, 0.015], ["N", 0.6655, 0.1673, 0.0141], ["N", 0.8316, 0.5004, 0.0121], ["N", 0.9998, 0.8352, 0.0144], ["N", 0.9968, 0.3314, 0.0133], ["Ga", 0.1662, 0.6672, 0.0562], ["Ga", 0.3329, 0.0001, 0.056], ["Ga", 0.1676, 0.1669, 0.0573], ["Ga", 0.3336, 0.5004, 0.0572], ["Ga", 0.4998, 0.833, 0.057], ["Ga", 0.5002, 0.3332, 0.0565], ["Ga", 0.6682, 0.6666, 0.0561], ["Ga", 0.8323, 0.9993, 0.0571], ["Ga", 0.6666, 0.1671, 0.0565], ["Ga", 0.8327, 0.5004, 0.0555], ["Ga", 0.9997, 0.8329, 0.0565], ["Ga", 0.9992, 0.3332, 0.0564], ["N", 0.0, 0.5, 0.0707], ["N", 0.1667, 0.8333, 0.0707], ["N", 0.0, 0.0, 0.0707], ["N", 0.1667, 0.3333, 0.0707], ["N", 0.3333, 0.6667, 0.0707], ["N", 0.3333, 0.1667, 0.0707], ["N", 0.5, 0.5, 0.0707], ["N", 0.6667, 0.8333, 0.0707], ["N", 0.5, 0.0, 0.0707], ["N", 0.6667, 0.3333, 0.0707], ["N", 0.8333, 0.6667, 0.0707], ["N", 0.8333, 0.1667, 0.0707], ["Ga", 0.0, 0.5, 0.1134], ["Ga", 0.1667, 0.8333, 0.1134], ["Ga", 0.0, 0.0, 0.1134], ["Ga", 0.1667, 0.3333, 0.1134], ["Ga", 0.3333, 0.6667, 0.1134], ["Ga", 0.3333, 0.1667, 0.1134], ["Ga", 0.5, 0.5, 0.1134], ["Ga", 0.6667, 0.8333, 0.1134], ["Ga", 0.5, 0.0, 0.1134], ["Ga", 0.6667, 0.3333, 0.1134], ["Ga", 0.8333, 0.6667, 0.1134], ["Ga", 0.8333, 0.1667, 0.1134], ["N", 0.1667, 0.6667, 0.1273], ["N", 0.3333, 1.0, 0.1273], ["N", 0.1667, 0.1667, 0.1273], ["N", 0.3333, 0.5, 0.1273], ["N", 0.5, 0.8333, 0.1273], ["N", 0.5, 0.3333, 0.1273], ["N", 0.6667, 0.6667, 0.1273], ["N", 0.8333, 1.0, 0.1273], ["N", 0.6667, 0.1667, 0.1273], ["N", 0.8333, 0.5, 0.1273], ["N", 0.0, 0.8333, 0.1273], ["N", 1.0, 0.3333, 0.1273], ["Ga", 0.1667, 0.6667, 0.1701], ["Ga", 0.3333, 1.0, 0.1701], ["Ga", 0.1667, 0.1667, 0.1701], ["Ga", 0.3333, 0.5, 0.1701], ["Ga", 0.5, 0.8333, 0.1701], ["Ga", 0.5, 0.3333, 0.1701], ["Ga", 0.6667, 0.6667, 0.1701], ["Ga", 0.8333, 1.0, 0.1701], ["Ga", 0.6667, 0.1667, 0.1701], ["Ga", 0.8333, 0.5, 0.1701], ["Ga", 0.0, 0.8333, 0.1701], ["Ga", 1.0, 0.3333, 0.1701], ["N", 0.0, 0.5, 0.184], ["N", 0.1667, 0.8333, 0.184], ["N", 0.0, 0.0, 0.184], ["N", 0.1667, 0.3333, 0.184], ["N", 0.3333, 0.6667, 0.184], ["N", 0.3333, 0.1667, 0.184], ["N", 0.5, 0.5, 0.184], ["N", 0.6667, 0.8333, 0.184], ["N", 0.5, 0.0, 0.184], ["N", 0.6667, 0.3333, 0.184], ["N", 0.8333, 0.6667, 0.184], ["N", 0.8333, 0.1667, 0.184], ["Ga", 0.0, 0.5, 0.2267], ["Ga", 0.1667, 0.8333, 0.2267], ["Ga", 0.0, 0.0, 0.2267], ["Ga", 0.1667, 0.3333, 0.2267], ["Ga", 0.3333, 0.6667, 0.2267], ["Ga", 0.3333, 0.1667, 0.2267], ["Ga", 0.5, 0.5, 0.2267], ["Ga", 0.6667, 0.8333, 0.2267], ["Ga", 0.5, 0.0, 0.2267], ["Ga", 0.6667, 0.3333, 0.2267], ["Ga", 0.8333, 0.6667, 0.2267], ["Ga", 0.8333, 0.1667, 0.2267], ["N", 0.1667, 0.6667, 0.2407], ["N", 0.3333, 1.0, 0.2407], ["N", 0.1667, 0.1667, 0.2407], ["N", 0.3333, 0.5, 0.2407], ["N", 0.5, 0.8333, 0.2407], ["N", 0.5, 0.3333, 0.2407], ["N", 0.6667, 0.6667, 0.2407], ["N", 0.8333, 1.0, 0.2407], ["N", 0.6667, 0.1667, 0.2407], ["N", 0.8333, 0.5, 0.2407], ["N", 0.0, 0.8333, 0.2407], ["N", 1.0, 0.3333, 0.2407], ["H", 0.3333, 1.0, 0.263], ["H", 0.1667, 0.1667, 0.263], ["H", 0.3333, 0.5, 0.263], ["H", 0.5, 0.8333, 0.263], ["H", 0.6667, 0.6667, 0.263], ["H", 0.6667, 0.1667, 0.263], ["H", 0.8333, 0.5, 0.263], ["H", 0.0, 0.8333, 0.263], ["H", 1.0, 0.3333, 0.263], ["O", 0.5825, 0.481, 0.7619], ["O", 0.3314, 0.8141, 0.7818], ["Ta", 0.8674, 0.6958, 0.8369], ["Ta", 0.382, 0.2798, 0.6878], ["O", 0.1445, 0.5365, 0.7977], ["Ta", 0.6794, 0.1963, 0.8152], ["O", 0.1408, 0.5652, 0.8909], ["O", 0.9837, 0.5729, 0.756], ["O", 0.9532, 0.0164, 0.8711], ["O", 0.341, 0.207, 0.9602], ["O", 0.9884, 0.8534, 0.7004], ["Ta", 0.6002, 0.0632, 0.7344], ["O", 0.2057, 0.0757, 0.8768], ["O", 0.9886, 0.3306, 0.6935], ["O", 0.7386, 0.141, 0.7068], ["O", 0.6301, 0.8033, 0.9604], ["O", 0.2875, 0.6269, 0.6543], ["O", 0.5741, 0.2223, 0.7398], ["O", 0.6408, 0.3062, 0.9587], ["Ta", 0.2953, 0.3329, 0.8263], ["O", 0.82, 0.6733, 0.7398], ["O", 0.6422, 0.1121, 0.9105], ["O", 0.1504, 0.8509, 0.9594], ["O", 0.2686, 0.7143, 0.8402], ["O", 0.0976, 0.2132, 0.8282], ["Si", 0.9259, 0.9335, 0.6816], ["O", 0.8102, 0.1279, 0.9605], ["Ta", 0.2313, 0.9035, 0.7859], ["Ta", 0.9858, 0.5518, 0.7956], ["Ta", 0.462, 0.6482, 0.9381], ["O", 0.3754, 0.4906, 0.9127], ["O", 0.0277, 0.8188, 0.865], ["O", 0.8664, 0.0329, 0.7903], ["Ta", 0.3453, 0.6665, 0.8071], ["O", 0.8045, 0.6108, 0.6521], ["O", 0.467, 0.2289, 0.9006], ["O", 0.4413, 0.9494, 0.7151], ["Ta", 0.987, 0.4805, 0.9192], ["Ta", 0.3007, 0.3206, 0.9371], ["O", 0.2927, 0.0038, 0.8246], ["O", 0.8115, 0.9937, 0.9163], ["O", 0.7231, 0.608, 0.859], ["Ta", 0.3704, 0.0856, 0.8611], ["O", 0.801, 0.4175, 0.9054], ["Ta", 0.0031, 0.7134, 0.7237], ["Si", 0.8544, 0.496, 0.6652], ["O", 0.3311, 0.0846, 0.7685], ["O", 0.8676, 0.8636, 0.8266], ["Ta", 0.1462, 0.7144, 0.8694], ["O", 0.3359, 0.3123, 0.7894], ["Ta", 0.6466, 0.6149, 0.6797], ["O", 0.847, 0.3621, 0.8076], ["O", 0.0075, 0.9931, 0.6516], ["O", 0.0035, 0.5188, 0.6518], ["Ta", 0.3795, 0.508, 0.7338], ["Ta", 0.1683, 0.4668, 0.6771], ["Ta", 0.6817, 0.8984, 0.782], ["O", 0.3113, 0.0847, 0.6958], ["Ta", 0.9157, 0.0568, 0.8325], ["O", 0.2992, 0.3939, 0.6889], ["Si", 0.7292, 0.6186, 0.7689], ["O", 0.033, 0.6862, 0.9134], ["O", 0.0666, 0.7553, 0.8043], ["O", 0.516, 0.806, 0.9129], ["O", 0.2981, 0.9014, 0.8789], ["O", 0.4531, 0.968, 0.655], ["O", 0.5654, 0.1494, 0.8491], ["O", 0.7613, 0.8117, 0.675], ["O", 0.8725, 0.6997, 0.9574], ["O", 0.8045, 0.5917, 0.7977], ["O", 0.5297, 0.5774, 0.6493], ["Si", 0.0152, 0.7853, 0.9384], ["O", 0.9239, 0.0623, 0.6986], ["O", 0.0134, 0.9059, 0.9173], ["O", 0.1737, 0.3357, 0.9615], ["O", 0.6366, 0.91, 0.7436], ["O", 0.8237, 0.1339, 0.6532], ["O", 0.7807, 0.1089, 0.8365], ["O", 0.5406, 0.6263, 0.7121], ["O", 0.5743, 0.2741, 0.7984], ["O", 0.4792, 0.5016, 0.9609], ["O", 0.1357, 0.3379, 0.6482], ["O", 0.6378, 0.0756, 0.7816], ["O", 0.2419, 0.537, 0.7179], ["O", 0.3271, 0.6493, 0.9604], ["Ta", 0.6294, 0.2683, 0.9194], ["Ta", 0.9666, 0.1348, 0.9345], ["O", 0.0008, 0.0437, 0.9643], ["O", 0.881, 0.5441, 0.6985], ["O", 0.3593, 0.525, 0.8294], ["O", 0.3859, 0.5897, 0.7698], ["O", 0.1164, 0.8512, 0.7518], ["Ta", 0.4714, 0.2746, 0.7654], ["Si", 0.8733, 0.1696, 0.6864], ["Si", 0.0499, 0.9564, 0.8839], ["O", 0.5378, 0.8152, 0.8106], ["O", 0.9742, 0.3056, 0.9183], ["O", 0.7308, 0.3493, 0.6523], ["O", 0.3955, 0.2747, 0.8472], ["O", 0.3657, 0.3206, 0.7329], ["Ta", 0.3028, 0.9179, 0.6817], ["O", 0.9794, 0.5928, 0.8446], ["O", 0.6965, 0.7397, 0.7786], ["O", 0.5732, 0.4153, 0.689], ["Ta", 0.6396, 0.9686, 0.935], ["O", 0.1461, 0.1989, 0.9147], ["O", 0.1708, 0.7495, 0.702], ["O", 0.3584, 0.2416, 0.6485], ["O", 0.9992, 0.5022, 0.959], ["O", 0.1775, 0.8676, 0.6508], ["O", 0.52, 0.9839, 0.9616]]}, "definitions": "The barrier for holes is the channel's valence edge less the insulator's, and that for electrons is the insulator's conduction edge less the channel's. By our own rule, the glass's valence edge passes over one filled level for every 20 anions, which in oxides usually puts it 0.2 to 0.7 eV under the highest, and with nitrogen can put it further. Its conduction edge passes over up to as many empty levels that are spread over fewer than ten atoms.", "run_times": ["r²SCAN and HSE06 on the channel's crystal (4 atoms): 11 s on 16 vCPUs (Intel Xeon).", "melt, quench and vibrations of the glass with PET-MAD, 6 runs (102 atoms): 1,055 to 2,287 s each on 4 vCPUs (AMD EPYC, Intel Xeon).", "r²SCAN relaxation of the glass in the DFT code, 6 runs (102 atoms): 179 to 364 s each on 16 vCPUs (AMD EPYC, Intel Xeon).", "levels of the glass in the DFT code, once with HSE06 and twice with dielectric-dependent PBE0, 6 runs (102 atoms): 189 to 661 s each on 16 vCPUs (AMD EPYC, Intel Xeon).", "melt and quench of the insulator on the channel with PET-MAD, 10 runs (279 atoms): 1,370 to 1,750 s each on 16 vCPUs (AMD EPYC).", "r²SCAN relaxation of the stack in the DFT code, 10 runs (369 atoms): 388 to 799 s each on 16 vCPUs (AMD EPYC, Intel Xeon)."]}